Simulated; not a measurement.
{"formula": "ScPtGa2", "space_group": "Cmcm", "property": "Bader charges", "method": {"name": "r²SCAN, with Bader's analysis of the density", "program": "our DFT code", "known_error": "In our tests on over 100 crystals, our DFT code's and VASP's mean charges of an element differed by 0.01 e in the median, and by about 0.3 e at most, in perchlorates, where our DFT code's match a calculation with all the electrons."}, "notes": ["A Bader charge is not an oxidation state: in a salt it's usually smaller, and in an alloy it also counts how the atoms share the space.", "Our own script averages the atoms' charges, and gives any maximum of the density on a bond between two like atoms of a non-metal or metalloid to those atoms.", "Electrons between the atoms, as in an electride, count as an atom's unless the density has a maximum there.", "The values leave out spin–orbit coupling."], "values": {"mean_charges_e": {"Sc": 1.62, "Pt": -1.74, "Ga": 0.06}, "mean_basin_volumes_Å3": {"Sc": 11.4, "Pt": 24.3, "Ga": 15.9}}, "structure": {"cell": {"a": 4.227, "b": 9.757, "c": 6.54}, "sites": [["Sc", "4c", 0, 0.0839, 0.25], ["Pt", "4c", 0, 0.7972, 0.25], ["Ga", "8f", 0, 0.3714, 0.0489]], "relaxed_in": "r²SCAN", "starting_structure": "a calculated one from the Alexandria database"}, "ground_state": {"method": "r²SCAN", "program": "our DFT code", "energy_above_hull_meV_per_atom": 0, "magnetic_order": "none"}, "run_times": {"this_property": ["Our DFT code, r²SCAN single point with Bader charges (8 atoms, 648 k-points): 31 s on 4 vCPUs (AMD EPYC)."]}}